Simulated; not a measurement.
{"formula": "Ba2SrAg3O6", "space_group": "P4/mmm", "property": "optical response and colour of a metal", "method": {"name": "r²SCAN", "program": "dft", "known_error": "In our tests on 21 metals, its reflectance near 633 nm missed the measured one by 4 percentage points in the median, but by 19 to 28 in copper, TiN and AuAl₂, and in an earlier test by 38 in VN."}, "notes": ["The spectrum is that of independent particles, without local fields or spin–orbit coupling. The free electrons' damping isn't calculated, but taken as 0.1 eV. The transitions between bands are smeared by 0.1 eV, and their lifetimes, which would smooth peaks and dips, are left out.", "A reflectance is a flat surface's at normal incidence, and the colour is that of its mirror reflection in daylight. They and ε are means over polarisations. The film is free-standing and has that mean ε, and the sunlight is AM1.5G. The sphere is far smaller than the wavelength, and a value for a range is a mean over photon energy. The dip is the lowest clear local minimum from 390 to 750 nm, and its place is only rough.", "r²SCAN puts the filled d bands of Ag too high, so any transitions from them begin too low, in a true metal by some tenths of an eV.", "The lowest plasmon is taken as the first energy at which ε₁ rises through zero with an ε₂ under 2, or under 5 if that zero is sharp. The strongest peak of energy loss can lie far higher. Over 8 eV ε₁ often grazes zero, so the plasmon can be many eV wide, and another zero could have counted. Its energy hasn't been tested against measurement."], "caution": "The crystal's structure or ground state is in some doubt; see the notes after the results.", "values": {"unscreened_plasma_energy_of_free_electrons_eV": 2.62, "least_unscreened_plasma_energy_over_polarisations_eV": 0.57, "polarisation_of_plasmon_and_onset": "across c", "lowest_plasmon_eV": 20.14, "interband_onset_eV": null, "reflectance_percent": {"450 nm": 12, "550 nm": 11, "633 nm": 21, "650 nm": 24}, "permittivity_at_633_nm": {"ε1": 0.9, "ε2": 1.8}, "dip_in_reflectance": {"wavelength_nm": 560, "reflectance_percent": 11}, "interband_ε2": {"0.5 eV": 6.7, "0.75 eV": 1.6, "1 eV": 3.8, "1.25 eV": 5.0, "1.5 eV": 4.6, "2 eV": 1.6, "3 eV": 1.4, "5 eV": 2.1}, "colour_CIELAB": {"L*": 42, "a*": 11, "b*": 0, "C*": 11}, "sunlight_absorbed_by_an_opaque_piece_percent": 72, "daylight_through_a_10_nm_film_percent": 85, "width_of_hyperbolic_range_eV": 0.2, "absorption_of_a_small_sphere_in_water_um2_per_um3": {"400 to 700 nm": 12, "700 to 1350 nm": 16}, "mean_interband_ε2_from_800_to_2500_nm": 3.8}, "structure": {"cell": {"a": 4.072, "c": 12.489}, "sites": [["Ag", "1a", 0, 0, 0], ["Ag", "2g", 0, 0, 0.3613], ["Ba", "2h", 0.5, 0.5, 0.2025], ["Sr", "1d", 0.5, 0.5, 0.5], ["O", "2g", 0, 0, 0.1611], ["O", "4i", 0, 0.5, 0.3669]], "relaxed_in": "r²SCAN", "starting_structure": "a calculated one from the Alexandria database"}, "ground_state": {"method": "r²SCAN", "program": "dft", "energy_above_hull_meV_per_atom": 64, "magnetic_order": "none"}, "notes_on_the_results": {"notes": ["The free electrons' plasma energy is 2.62 eV (3.2 across c and 0.6 along c). The plasmon is given for light polarised across c, where the crystal conducts best. That polarisation's ε₁ first rises through zero at 2.01 eV, but with an ε₂ of 2.2 that is too damped to count as a plasmon. With such a loss a zero counts only if its width is under a fifth of its energy, and this one's width is 0.54 eV. The lowest zero that is sharp, or has little loss, is the plasmon at 20.14 eV.", "Up to 8 eV, the mean ε₂ of the transitions between bands has local peaks of 5.0 at 1.3 eV and 6.5 at 3.7 eV. For light polarised across c, the ε₂ of the transitions between bands is already over 1 at 0.3 eV, the lowest energy that is looked at, so no onset is given. A clear window, in which it stays under 1 just above the plasmon, is looked for only where the plasmon lies under 5 eV.", "At 633 nm, by axis, ε is −0.40 + 2.5i across c and 3.5 + 0.56i along c. Depending on the polarisation, it reflects 26% across c and 10% along c, a contrast of 17 points by the unrounded values.", "Between 0.5 and 5 eV, a small sphere of it in water absorbs with its most prominent peak at 4.16 eV, where its cross-section for each volume is 48 μm² per μm³ and ε is 0.37 + 3.3i for the polarisation that absorbs most. The sphere's plasmon needs ε₁ near −3.5 and a small ε₂.", "From 0.71 eV to 0.91 eV the crystal is hyperbolic: ε₁ is negative for one polarisation and positive for another, and in both larger in size than ε₂. The loss matters least at 0.80 eV, where ε is −10 + 3.5i across c and 3.6 + 2.2i along c. Its lower end is set by the positive ε₁, and just beyond it ε is 2.4 + 2.5i along c. Its upper end is set by the negative ε₁, and just beyond it ε is −4.5 + 4.6i across c.", "The remaining notes are on the crystal's structure and ground state.", "By the formula's charges, there are holes on its Ag or its anions, which r²SCAN may spread too far. So the real crystal may have moments or a gap, as most other salts with such holes do in our calculations."]}, "run_times": {"this_property": ["r²SCAN single point with independent-particle optics (12 atoms, 288 k-points, 140 bands, k·p interpolation between the k-points): 1.8 min on 4 vCPUs (Intel Xeon)."]}}